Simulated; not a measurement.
{"formula": "Cu4W3MoO16", "space_group": "P1", "property": "magnetic ground state among collinear orders", "method": {"name": "r²SCAN", "program": "dft", "known_error": "On insulators without a U in our tests, it told rightly whether a magnet has a net moment or is an antiferromagnet in 124 of 135, missed measured ordered moments by 0.4 μB on average, and gave an order to 9 of 22 that really have none. Its competing phases and elements may have used any of our builds. Put on one zero, their energies agreed within 0.13 meV per atom in nine of ten, but about one magnetic run in fifty ended in another state."}, "notes": ["The moments are spins alone, and a site's is that within a sphere whose radius is about 0.4 of its atom's shortest bond.", "A label such as Cu1 counts that element's sites, in the structure's order.", "The values with spin–orbit coupling rest on a further run, with no atom moved and the spins started along c. All the others leave it out."], "caution": "Some of these results are doubtful; see the notes after them.", "values": {"magnetic_order": "antiferromagnetic", "kind_of_order_is_decided_in_this_method": true, "net_moment_μB_per_formula_unit": 0.0, "site_moments_μB": {"Cu1": [0.67, -0.67], "Cu2": [0.68, -0.68], "Cu3": [0.67, -0.67], "Cu4": [0.67, -0.67], "O1": [0.11, -0.11], "O2": [0.1, -0.1], "O7": [0.11, -0.11], "O8": [0.11, -0.11], "O9": [0.04, -0.04], "O10": [0.05, -0.05], "O11": [0.04, -0.04], "O12": [0.05, -0.05], "O13": [0.05, -0.05], "O14": [0.04, -0.04], "O15": [0.04, -0.04], "O16": [0.04, -0.04]}, "with_spin_orbit": {"sizes_of_spin_moments_μB": {"Cu": 0.67}}, "without_it_on_the_same_k_points": {"sizes_of_spin_moments_μB": {"Cu": 0.67}}, "list_of_orders": [{"order": "the ground state's order (spins opposed in none of the Cu2–Cu4 pairs at 2.96 Å, none of the Cu1–Cu3 pairs at 3.10 Å, none of the Cu1–Cu4 pairs at 4.69 Å and all of the Cu1–Cu2 pairs at 4.70 Å)", "energy_meV_per_magnetic_atom": -15.9}, {"order": "spins opposed in none of the Cu2–Cu4 pairs at 2.96 Å, all of the Cu1–Cu3 pairs at 3.10 Å, all of the Cu1–Cu4 pairs at 4.69 Å and none of the Cu1–Cu2 pairs at 4.70 Å", "energy_meV_per_magnetic_atom": -15.9}, {"order": "spins opposed in none of the Cu2–Cu4 pairs at 2.96 Å, all of the Cu1–Cu3 pairs at 3.10 Å, all of the Cu1–Cu4 pairs at 4.69 Å and all of the Cu1–Cu2 pairs at 4.70 Å", "energy_meV_per_magnetic_atom": -12.9}, {"order": "spins opposed in all of the Cu2–Cu4 pairs at 2.96 Å, all of the Cu1–Cu3 pairs at 3.10 Å, all of the Cu1–Cu4 pairs at 4.69 Å and none of the Cu1–Cu2 pairs at 4.70 Å", "energy_meV_per_magnetic_atom": -12.6}, {"order": "parallel spins", "energy_meV_per_magnetic_atom": 0}]}, "structure": {"cell": {"a": 4.87, "b": 6.987, "c": 8.051, "alpha": 102.51, "beta": 93.27, "gamma": 90.29}, "sites": [["Cu", "1a", 0, 0, 0], ["Cu", "1a", 0.003, 0.499, 0.4964], ["Cu", "1a", 0.4955, 0.8369, 0.1461], ["Cu", "1a", 0.4967, 0.3374, 0.6446], ["W", "1a", -0.0064, 0.9919, 0.4745], ["W", "1a", 0.5037, 0.8444, 0.6709], ["W", "1a", 0.5045, 0.3455, 0.1725], ["Mo", "1a", -0.0068, 0.4924, 0.9719], ["O", "1a", 0.1522, 0.241, 0.5148], ["O", "1a", 0.1505, 0.7405, 0.0158], ["O", "1a", 0.1969, 0.9827, 0.7258], ["O", "1a", 0.198, 0.4817, 0.2283], ["O", "1a", 0.2955, 0.3543, 0.92], ["O", "1a", 0.3008, 0.854, 0.4202], ["O", "1a", 0.3447, 0.0952, 0.1301], ["O", "1a", 0.3447, 0.5952, 0.6308], ["O", "1a", 0.6784, 0.3671, 0.3756], ["O", "1a", 0.6737, 0.5848, 0.1188], ["O", "1a", 0.6784, 0.8682, 0.8737], ["O", "1a", 0.6773, 0.0861, 0.6193], ["O", "1a", 0.8185, 0.2507, 0.0266], ["O", "1a", 0.82, 0.7507, 0.5265], ["O", "1a", 0.817, 0.4684, 0.7718], ["O", "1a", 0.8191, 0.9673, 0.2717]], "relaxed_in": "r²SCAN", "starting_structure": "a calculated one from the Materials Project"}, "ground_state": {"method": "r²SCAN", "program": "dft", "energy_above_hull_meV_per_atom": 4}, "notes_on_the_results": {"notes": ["By their coarse meshes of k-points, the list's energies can be several meV off.", "Spins are parallel out to 4.68 Å, and opposed in all of the Cu1–Cu2 pairs at 4.70 Å and in all of the Cu3–Cu4 pairs at 4.72 Å. The spins form alternating (011) layers, 4.7 Å apart.", "This is the lowest state found from 36 collinear starts. The list's distances and energies, per Cu, are from rougher runs with fewer k-points, on the structure relaxed from parallel spins. With the two compared states relaxed and with the full k-points, this state lies 16.2 meV per Cu below parallel spins. The list leaves out further states, from −12.0 up.", "Without a U, the gap in r²SCAN of a compound with moments on an open d shell can be several times too narrow."]}}